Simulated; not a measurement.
{"property": "binding energies and charge levels of a defect pair", "host": "α-Al₂O₃", "formula": "Al2O3", "space_group": "R-3c", "defect": "Ca on a site of Al next to Ga on a site of Al", "symbol": "Ca_Al–Ga_Al", "method": "The defects' values and the gaps are calculated by DFT, and not measured. The main ones are the hybrid HSE06's, with PBE0's and r²SCAN's beside them where those were obtained. The program is the DFT code, a plane-wave PAW code, at 420 eV, with one mean-value k-point in each supercell. In every functional the cell is held at r²SCAN's lattice, and the host's sites and the distances between them are r²SCAN's. At each charge r²SCAN relaxed many starts in the small cell (sites, bonds made or broken, spins and random moves), and the best of those in the main cell. HSE06 then relaxed the best few at the charges that might be stable, with further starts where a carrier might settle on one atom. PBE0, whose gap is wider, relaxed HSE06's lowest states again. Charged cells have Kumagai and Oba's correction (Phys. Rev. B 89, 195205), by our own code, with the static permittivity. Band edges are the perfect crystal's in the same functional, a hybrid's from a coarse mesh plus r²SCAN's change to a fine one, and they aren't shifted to the measured gap. As a check of the size, r²SCAN's lowest structures were relaxed again in the large cell. There is no spin–orbit coupling, dispersion term or vibrational energy. Each run's spin is collinear and fixed. Open shells with no net spin were tried only on dangling bonds in a covalent crystal, or where some moments had turned over by themselves. Holes on separate anions were mostly tried only with parallel spins, so their net spin is undecided.", "known_error": "Against 60 measured levels of pairs, most of them in Si and none a deep one in an oxide, this method's HSE06 missed by 0.09 eV on average and by at most 0.42, so close levels or spins may be in the wrong order, and 14 of the 60 came out metastable or at or beyond a band's edge. Against 18 measured binding energies HSE06 missed by 0.21 eV on average and by at most 0.74, nearly always binding too strongly. Other functionals' values weren't checked against measurements. Levels in wide-gap oxides and nitrides are probably less sure, since they move with the share of exact exchange. The large cell moved about 95% of r²SCAN's levels and bindings by 0.09 eV or less, though it tends to move a layered host's further. Searching 61 defects again, with three times the random moves, found a lower state in HSE06 for 5 of them, by 0.2 to 0.5 eV, and at 7 of 183 stable charges.", "definitions": "The two parts are nearest neighbours of their kinds of site, and an interstitial lies beside its partner or on an atom beside it. A binding energy is the separate parts' energy less the pair's, so it's positive where they attract. At a fixed charge the parts share it in the cheapest way that their counted states allow, which may leave a hole (h⁺) or an electron (e⁻) to the crystal. At a given Fermi level each has its own stable charge, and electrons come and go at that level. A neutral defect is the lowest of its neutral state and its charged ones with their carriers given to the crystal, at the band's edge or self-trapped. Each charge has the lowest sites, shape and spin that were found for it, so a level may join states on unlike sites. Levels are thermodynamic. Stable charges, structures and unlabelled values are HSE06's. A level at or just beyond an edge is of a localised state, and may lie inside the real gap, above all where HSE06's is too narrow. Another functional's values are for the same charges, from its own valence band, and may lie outside its own gap. They're left out where no such state was obtained in it, or its lowest isn't counted. A state isn't counted if a carrier has over 30% of its weight spread on the far half of the atoms, so shallow, hydrogen-like levels are missing, and such a donor or acceptor shows as charged across the gap. Nor is one in which the host breaks down at an extreme charge, by joining its anions with more holes than the parts bring or by further atoms leaving their sites, though most that have a milder charge's shape do count, as do most pairs with v_O at +2. Such states weren't searched in full. A state's energy is its cell's less the perfect cell's, with its electrons exchanged at the valence band's top and no reservoir for its atoms. Its nearest atoms are in Å from its middle. An atom's moment is the spin in its share of the cell, which can be a neighbour's dangling bond's. A small v is a vacancy.", "notes_with_values_in_HSE06_unless_they_name_another_method": ["Some of these results are doubtful; see the notes after them."], "band_gap_eV": {"HSE06": 8.11, "PBE0": 8.86, "r2SCAN": 7.14}, "binding_energies": {"at_fixed_charge": [{"reaction": "Ca_Al(+2) + Ga_Al(0) → Ca_Al–Ga_Al(+2)", "binding_eV": {"HSE06": 0.12, "PBE0": 0.12, "r2SCAN": 0.04, "r2SCAN_in_the_large_cell": 0.07}}, {"reaction": "Ca_Al(+1) + Ga_Al(0) → Ca_Al–Ga_Al(+1)", "binding_eV": {"HSE06": 0.05, "PBE0": 0.05, "r2SCAN": 0.04, "r2SCAN_in_the_large_cell": 0.05}}, {"reaction": "Ca_Al(0) + Ga_Al(0) → Ca_Al–Ga_Al(0)", "binding_eV": {"HSE06": 0.07, "PBE0": 0.07, "r2SCAN": 0.04, "r2SCAN_in_the_large_cell": 0.04}}, {"reaction": "Ca_Al(-1) + Ga_Al(0) → Ca_Al–Ga_Al(-1)", "binding_eV": {"HSE06": 0.02, "PBE0": 0.02, "r2SCAN": 0.01, "r2SCAN_in_the_large_cell": 0.02}}, {"reaction": "Ca_Al(-1) + Ga_Al(-2) → Ca_Al–Ga_Al(-3)", "binding_eV": {"HSE06": -0.56, "PBE0": -0.56, "r2SCAN": -0.56, "r2SCAN_in_the_large_cell": -0.58}}], "by_fermi_level_in_HSE06": [{"fermi_level": "the valence band's top", "reaction": "Ca_Al(+2) + Ga_Al(+1) + e⁻ → Ca_Al–Ga_Al(+2)", "doubt": "Undecided, since in HSE06 it would move by +1.3 eV with the rearranged states that aren't counted.", "binding_eV": {"HSE06": -0.04}}, {"fermi_level": "mid-gap", "reaction": "Ca_Al(-1) + Ga_Al(0) → Ca_Al–Ga_Al(-1)", "binding_eV": {"HSE06": 0.02}}, {"fermi_level": "the conduction band's bottom", "reaction": "Ca_Al(-1) + Ga_Al(-2) → Ca_Al–Ga_Al(-3)", "binding_eV": {"HSE06": -0.56}}], "between_neutral_defects_in_HSE06": {"binding_eV": {"HSE06": 0.07}, "with_their_carriers_in_the_crystal": []}, "further_apart_in_r2SCAN": {"charge": -1, "about": "Some pairings beyond nearest neighbours, on the nearest pair's kinds of site, each relaxed once at its spin, with no search. A negative energy means that it's bound more strongly.", "pairings": [{"sites_apart_Å": 3.85, "energy_above_the_nearest_pair_eV": {"r2SCAN": -0.01}}]}}, "stable_charges_in_HSE06": [2, 1, 0, -1, -3], "charge_transition_levels": [{"transition": "(+2/+1)", "above_valence_band_eV": {"HSE06": 0.32, "PBE0": 0.7, "r2SCAN": -0.27, "r2SCAN_in_the_large_cell": -0.21}, "below_conduction_band_in_HSE06_eV": 7.79}, {"transition": "(+1/0)", "above_valence_band_eV": {"HSE06": 0.62, "PBE0": 1.0, "r2SCAN": 0.08, "r2SCAN_in_the_large_cell": 0.08}, "below_conduction_band_in_HSE06_eV": 7.48}, {"transition": "(0/-1)", "above_valence_band_eV": {"HSE06": 1.04, "PBE0": 1.42, "r2SCAN": 0.46, "r2SCAN_in_the_large_cell": 0.46}, "below_conduction_band_in_HSE06_eV": 7.07}, {"transition": "(-1/-3)", "above_valence_band_eV": {"HSE06": 7.79, "PBE0": 8.17, "r2SCAN": 7.02, "r2SCAN_in_the_large_cell": 7.02}, "below_conduction_band_in_HSE06_eV": 0.32}], "levels_of_metastable_charges_between": [{"transition": "(-2/-3)", "above_valence_band_eV": {"HSE06": 7.43, "r2SCAN": 6.71}, "below_conduction_band_in_HSE06_eV": 0.67}], "parts_alone": {"Ca_Al": {"stable_charges_in_HSE06": [2, 1, 0, -1], "charge_transition_levels": [{"transition": "(+2/+1)", "above_valence_band_eV": {"HSE06": 0.24, "PBE0": 0.63, "r2SCAN": -0.27, "r2SCAN_in_the_large_cell": -0.23}, "below_conduction_band_in_HSE06_eV": 7.86}, {"transition": "(+1/0)", "above_valence_band_eV": {"HSE06": 0.64, "PBE0": 1.02, "r2SCAN": 0.08, "r2SCAN_in_the_large_cell": 0.08}, "below_conduction_band_in_HSE06_eV": 7.47}, {"transition": "(0/-1)", "above_valence_band_eV": {"HSE06": 0.99, "PBE0": 1.37, "r2SCAN": 0.43, "r2SCAN_in_the_large_cell": 0.43}, "below_conduction_band_in_HSE06_eV": 7.12}]}, "Ga_Al": {"stable_charges_in_HSE06": [1, 0, -2], "charge_transition_levels": [{"transition": "(+1/0)", "above_valence_band_eV": {"HSE06": 0.16, "PBE0": 0.54}, "below_conduction_band_in_HSE06_eV": 7.94}, {"transition": "(0/-2)", "above_valence_band_eV": {"HSE06": 7.5, "PBE0": 7.88, "r2SCAN": 6.73, "r2SCAN_in_the_large_cell": 6.73}, "below_conduction_band_in_HSE06_eV": 0.61}], "levels_of_metastable_charges_between": [{"transition": "(0/-1)", "above_valence_band_eV": {"HSE06": 7.8, "PBE0": 8.19, "r2SCAN": 6.99, "r2SCAN_in_the_large_cell": 6.99}, "below_conduction_band_in_HSE06_eV": 0.31}, {"transition": "(-1/-2)", "above_valence_band_eV": {"HSE06": 7.19, "PBE0": 7.57, "r2SCAN": 6.47, "r2SCAN_in_the_large_cell": 6.46}, "below_conduction_band_in_HSE06_eV": 0.91}]}}, "states": [{"method": "HSE06", "charge": 3, "stable_for_fermi_levels_eV": null, "net_spin_μB": 4, "structure": "One Ca lies 0.34 Å from a 6-fold site of Al, with 6 O at 2.14 to 2.50 Å. One Ga lies on a 6-fold site of Al, with 6 O at 1.85 to 2.37 Å. Those two atoms are 3.36 Å apart. Its largest moments, in μB, are 0.67 on O, 0.52 on O, 0.51 on O, 0.50 on O, 0.41 on O and 0.40 on O.", "energy_eV": {"HSE06": -4517.474}, "of_which_Kumagai_Oba_correction_eV": 1.655}, {"method": "HSE06", "charge": 2, "stable_for_fermi_levels_eV": [0.0, 0.32], "net_spin_μB": 3, "structure": "One Ca lies 0.32 Å from a 6-fold site of Al, with 6 O at 2.16 to 2.28 Å. One Ga lies on a 6-fold site of Al, with 6 O at 1.85 to 2.32 Å. Those two atoms are 3.38 Å apart. Its largest moments, in μB, are 0.61 on O, 0.48 on O, 0.47 on O, 0.44 on O, 0.43 on O and 0.28 on O.", "energy_eV": {"HSE06": -4517.676}, "of_which_Kumagai_Oba_correction_eV": 0.84, "nearest_atoms": ["Ca -0.02 -1.35 -1.01", "Ga 0.02 1.35 1.01", "O 0.73 2.92 1.68", "O 0.96 -0.12 1.63", "O -1.74 1.30 1.74", "O -0.91 0.53 -0.46", "O 1.46 1.34 -0.51", "O -1.22 -3.07 -0.44", "O 2.06 -1.56 -0.44", "O 0.72 -0.04 -2.72", "O -1.54 -1.38 -2.71", "O 0.75 -2.67 -2.71", "O -0.78 2.76 -0.65", "O -3.13 -4.04 -0.57", "O 3.85 -2.72 -0.58"], "next_state_found": {"method": "HSE06", "higher_by_eV": {"HSE06": 0.05}, "net_spin_μB": 1, "structure": "One Ca lies 0.31 Å from a 6-fold site of Al, with 6 O at 2.16 to 2.28 Å. One Ga lies on a 6-fold site of Al, with 6 O at 1.85 to 2.30 Å. Those two atoms are 3.39 Å apart. Its largest moments, in μB, are 0.59 on O, 0.47 on O, -0.46 on O, -0.45 on O, 0.44 on O and 0.31 on O. With opposed moments it may be a broken-symmetry stand-in, in which case the true spin state and the gaps to other spins may differ."}}, {"method": "HSE06", "charge": 1, "stable_for_fermi_levels_eV": [0.32, 0.62], "net_spin_μB": 2, "structure": "One Ca lies 0.32 Å from a 6-fold site of Al, with 6 O at 2.08 to 2.30 Å. One Ga lies on a 6-fold site of Al, with 6 O at 1.84 to 2.32 Å. Those two atoms are 3.39 Å apart. Its largest moments, in μB, are 0.59 on O, 0.47 on O, 0.44 on O and 0.31 on O.", "energy_eV": {"HSE06": -4517.359}, "of_which_Kumagai_Oba_correction_eV": 0.277, "nearest_atoms": ["Ca -0.06 -1.35 -1.02", "Ga 0.06 1.35 1.02", "O 0.98 -0.11 1.67", "O 0.77 2.92 1.69", "O -1.71 1.29 1.75", "O -0.89 0.55 -0.45", "O 1.93 -1.51 -0.44", "O 1.48 1.35 -0.51", "O -1.19 -3.10 -0.44", "O -1.53 -1.40 -2.74", "O 0.74 -0.04 -2.73", "O 0.78 -2.68 -2.71", "O -0.75 2.75 -0.64", "O -3.09 -4.05 -0.56"], "next_state_found": {"method": "HSE06", "higher_by_eV": {"HSE06": 0.04}, "net_spin_μB": 2, "structure": "One Ca lies 0.30 Å from a 6-fold site of Al, with 6 O at 2.07 to 2.30 Å. One Ga lies on a 6-fold site of Al, with 6 O at 1.84 to 2.12 Å. Those two atoms are 2.90 Å apart. Its largest moments, in μB, are 0.51 on O, 0.48 on O, 0.44 on O and 0.40 on O."}}, {"method": "HSE06", "charge": 0, "stable_for_fermi_levels_eV": [0.62, 1.04], "net_spin_μB": 1, "structure": "One Ca lies 0.31 Å from a 6-fold site of Al, with 6 O at 2.08 to 2.32 Å. One Ga lies on a 6-fold site of Al, with 6 O at 1.84 to 2.30 Å. Those two atoms are 3.36 Å apart. Its largest moments, in μB, are 0.55 on O and 0.36 on O.", "energy_eV": {"HSE06": -4516.734}, "of_which_Kumagai_Oba_correction_eV": 0, "nearest_atoms": ["Ca -0.04 -1.33 -1.03", "Ga 0.04 1.33 1.03", "O 0.76 2.89 1.70", "O 0.96 -0.14 1.67", "O -1.73 1.26 1.76", "O -0.92 0.54 -0.45", "O 1.94 -1.54 -0.43", "O -1.08 -3.02 -0.44", "O 1.46 1.32 -0.50", "O -1.54 -1.43 -2.73", "O 0.73 -0.04 -2.75", "O -0.77 2.71 -0.63", "O 0.78 -2.70 -2.72"], "next_state_found": {"method": "HSE06", "higher_by_eV": {"HSE06": 0.05}, "net_spin_μB": 1, "structure": "One Ca lies on a 6-fold site of Al, with 6 O at 2.07 to 2.31 Å. One Ga lies on a 6-fold site of Al, with 6 O at 1.88 to 2.11 Å. Those two atoms are 2.88 Å apart. Its largest moments, in μB, are 0.47 on O and 0.45 on O."}}, {"method": "HSE06", "charge": -1, "stable_for_fermi_levels_eV": [1.04, 7.79], "net_spin_μB": 0, "structure": "One Ca lies on a 6-fold site of Al, with 6 O at 2.07 to 2.29 Å. One Ga lies on a 6-fold site of Al, with 6 O at 1.88 to 2.11 Å. Those two atoms are 2.87 Å apart.", "energy_eV": {"HSE06": -4515.696}, "of_which_Kumagai_Oba_correction_eV": 0.051, "nearest_atoms": ["Ca 0.01 -1.38 0.40", "Ga -0.01 1.38 -0.40", "O 0.78 -0.08 -1.30", "O 0.96 2.81 -1.19", "O -1.73 1.50 -1.20", "O -0.87 0.38 1.07", "O 1.49 1.38 1.02", "O -1.09 -3.01 1.04", "O 1.98 -1.50 1.04", "O -0.74 2.76 1.01", "O -1.54 -1.42 -1.27", "O 0.82 -2.70 -1.28"], "next_state_found": {"method": "HSE06", "higher_by_eV": {"HSE06": 0.02}, "net_spin_μB": 0, "structure": "One Ca lies on a 6-fold site of Al, with 6 O at 2.07 to 2.29 Å. One Ga lies on a 6-fold site of Al, with 6 O at 1.88 to 2.10 Å. Those two atoms are 3.40 Å apart."}}, {"method": "HSE06", "charge": -2, "stable_for_fermi_levels_eV": null, "net_spin_μB": 1, "structure": "One Ca lies on a 6-fold site of Al, with 6 O at 2.08 to 2.30 Å. One Ga lies on a 6-fold site of Al, with 6 O at 1.93 to 2.32 Å. Those two atoms are 3.43 Å apart. Its largest moments, in μB, are 0.44 on Ga, 0.13 on O, 0.12 on O and 0.10 on O.", "energy_eV": {"HSE06": -4507.556}, "of_which_Kumagai_Oba_correction_eV": 0.411}, {"method": "HSE06", "charge": -3, "stable_for_fermi_levels_eV": [7.79, 8.11], "net_spin_μB": 0, "structure": "One Ca lies on a 6-fold site of Al, with 6 O at 2.09 to 2.31 Å. One Ga lies 0.61 Å from a 6-fold site of Al, with 6 O at 2.05 to 2.61 Å. Those two atoms are 3.15 Å apart.", "energy_eV": {"HSE06": -4500.125}, "of_which_Kumagai_Oba_correction_eV": 1.082, "nearest_atoms": ["Ca 0.00 1.31 0.87", "Ga 0.00 -1.31 -0.87", "O -1.11 0.41 -0.82", "O -1.95 1.21 1.61", "O 0.90 3.07 1.58", "O -1.09 -3.09 -0.61", "O 1.17 -0.28 1.59", "O 2.17 -1.58 -0.62", "O 1.58 1.27 -0.74", "O -0.66 2.80 -0.77", "O 0.77 -0.04 -2.92", "O -1.52 -1.45 -2.91"], "next_state_found": {"method": "HSE06", "higher_by_eV": {"HSE06": 0.16}, "net_spin_μB": 0, "structure": "One Ca lies 0.32 Å from a 6-fold site of Al, with 6 O at 2.05 to 2.33 Å. One Ga lies 0.46 Å from a 6-fold site of Al, with 6 O at 2.10 to 2.54 Å. Those two atoms are 3.54 Å apart."}}, {"method": "HSE06", "charge": -4, "stable_for_fermi_levels_eV": null, "net_spin_μB": 1, "structure": "One Ca lies on a 6-fold site of Al, with 6 O at 2.10 to 2.29 Å. One Ga lies 0.85 Å from a 6-fold site of Al, with 3 O at 2.01 to 2.16 Å and 1 Al at 2.52 Å. Those two atoms are 2.96 Å apart. Its largest moments, in μB, are 0.41 on Ga and 0.12 on Al.", "energy_eV": {"HSE06": -4491.05}, "of_which_Kumagai_Oba_correction_eV": 2.047}], "search": {"charges_tried": [-5, -4, -3, -2, -1, 0, 1, 2, 3], "r2SCAN_relaxations_in_the_small_cell": 443, "r2SCAN_relaxations_in_the_main_cell": 61, "HSE06_relaxations": 34}, "host_crystal": {"lattice": "relaxed in r²SCAN", "primitive_cell_Å": ["-4.7587 0.0000 0.0000", "2.3794 -4.1212 0.0000", "-2.3794 1.3737 4.3315"], "atoms_Å": ["Al -4.7587 0.0000 1.9243", "Al 0.0000 -2.7474 2.4072", "Al -2.3794 -1.3737 0.2415", "Al -2.3794 -1.3737 4.0901", "O -3.3008 0.0000 3.2487", "O -1.4579 -2.7474 1.0829", "O -3.1083 -2.8586 3.2487", "O -1.6504 0.1112 1.0829", "O -0.7289 -1.2626 3.2487", "O -4.0298 -1.4849 1.0829"], "static_permittivity_in_r2SCAN_xx_yy_zz": [9.3, 9.3, 11.3], "supercells": {"small": {"atoms": 80, "nearest_image_Å": 9.5}, "main": {"atoms": 190, "nearest_image_Å": 12.7, "matrix": [[-2, -3, -1], [0, 2, -1], [3, 0, -1]], "k_point": [0.23, -0.23, -0.25]}, "large": {"atoms": 380, "nearest_image_Å": 16.1}}}, "notes_on_the_results": {"notes_with_values_in_HSE06_unless_they_name_another_method": ["Ca_Al–Ga_Al(+2) has another spin within 0.1 eV, so its spin is undecided.", "Ca_Al–Ga_Al(-3) has more electrons than such parts usually hold, near the conduction band, so some may be the host's own.", "Ca_Al–Ga_Al(+3) has a state in which atoms of the host have joined or left their sites to take the further holes, which isn't counted. It would lie under the less positive charges for a Fermi level below 0.74 eV.", "Ca_Al(+2) has another spin within 0.1 eV, so its spin is undecided.", "Ga_Al(-2) has more electrons than such parts usually hold, near the conduction band, so some may be the host's own."]}, "run_times": ["search of many r²SCAN relaxations, four at a time, in the small cell, 11 runs (80 atoms): 354 to 943 s each on 16 vCPUs (AMD EPYC).", "r²SCAN relaxation, in the main cell, 63 runs: 32 to 301 s each on 8 vCPUs (AMD EPYC, Intel Xeon).", "HSE06 band edges, in the primitive cell (10 atoms): 9 s on 32 vCPUs (AMD EPYC).", "r²SCAN band edges, in the primitive cell, 2 runs (10 atoms): 8 to 29 s each on 32 vCPUs (AMD EPYC).", "HSE06 relaxation, in the main cell, 35 runs: 5 to 18 s each on one H100.", "r²SCAN relaxation, in the large cell: 32 s on 32 vCPUs (AMD EPYC).", "r²SCAN relaxation, in the large cell, 5 runs: 6 to 11 s each on one H100.", "PBE0 relaxation, in the main cell, 6 runs: 5 to 9 s each on one H100.", "PBE0 band edges, in the primitive cell (10 atoms): 10 s on 32 vCPUs (AMD EPYC)."]}